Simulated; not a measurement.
{"formula": "Ru3Al2Si3", "space_group": "P-1", "property": "point defect", "of": {"defect": "Mg on Al's site", "site": ["Al", "2i", 0.048, 0.643, 0.2681]}, "method": {"name": "r²SCAN supercell at one k-point, searched from several starting structures in PBEsol, corrected for its size, and set against HSE06's band edges", "program": "VASP 6.6.1, with our DFT code for the band edges and the permittivity, and pydefect 0.10.1 for the correction", "known_error": "Twenty-four acceptors' levels were 0.26 eV from measured ones on average, and mostly too deep; formation energies were 0.5 eV off for Schottky and Frenkel pairs, nearly all in halides, and a like calculation of neutral oxygen vacancies was 0.8 eV off."}, "notes": ["This method can miss carriers that trap themselves on low-spin Co in its oxides, so it may miss one on Ru here, and a shallow level may in truth be deep.", "Only the nearest neighbours are listed, so longer bonds may be left out.", "The remaining notes are on the crystal's structure and ground state.", "In an intermetallic compound, boride, carbide or silicide of a transition metal, the gap in r²SCAN can be too wide as well as too narrow."], "caution": "Some of these results are doubtful; see the notes after them.", "structure": {"cell": {"a": 4.756, "b": 6.635, "c": 7.817, "alpha": 102.7, "beta": 106.35, "gamma": 100.59}, "sites": [["Ru", "2i", 0.0399, 0.2886, 0.4217], ["Ru", "2i", 0.1372, 0.32, 0.0571], ["Ru", "2i", 0.3683, 0.0269, 0.2343], ["Al", "2i", 0.048, 0.643, 0.2681], ["Al", "2i", 0.4219, 0.6749, 0.0592], ["Si", "2i", 0.1891, 0.9771, 0.8884], ["Si", "2i", 0.2657, 0.0253, 0.5227], ["Si", "2i", 0.4589, 0.5848, 0.6484]], "relaxed_in": "r²SCAN", "starting_structure": "a guess, made by putting other elements into another crystal's structure, and relaxing or resizing it with learned potentials"}, "values": {"host_band_gap_eV": 0.6, "stable_charges": [0, -1], "transition_levels": [{"charges": "0/-1", "above_valence_band_eV": 0.0, "below_conduction_band_eV": 0.6, "kind": "shallow acceptor"}], "formation_energy_with_fermi_level_at_valence_band_top_eV": {"0": -0.07, "-1": -0.07}, "formation_energy_with_fermi_level_in_mid_gap_eV": -0.37, "growth_for_these_energies": {"favours_the_defect": "most", "chemical_potentials_from_elements_at_0_K_eV": {"Mg": -0.18, "Al": -0.76}, "in_equilibrium_with": ["solid Ru₂Si₃ from the Materials Project", "solid Ru₄AlSi₃ from our own calculations", "solid MgRuSi from OQMD"]}}, "ground_state": {"method": "r²SCAN", "program": "our DFT code", "energy_above_hull_meV_per_atom": 0, "magnetic_order": "none"}, "notes_on_the_results": {"notes": ["Charges from +1 to −1 were calculated, in a supercell of 80 atoms whose images lie 10.5 Å apart. There, at one mean-value k-point, away from Γ, VASP relaxed nine defect structures with PBEsol, and then, with r²SCAN, the best at each charge that the defect held. A relaxation stops, often at its first step in the second functional, once it is predicted to gain under 4 meV more in the first or 8 meV in the second, and that gain is counted. One that runs out of steps may have up to 50 meV left. The size correction (after Kumagai and Oba) uses a static permittivity of 35 to 43 by axis, from our DFT code's perturbation theory with r²SCAN. That functional gives this crystal a direct gap of only 0.19 eV, so the permittivity is a rough one, from a coarse k-mesh that avoids the points of high symmetry. Of two sites it is on the one that is lowest at a charge of −1, by 0.36 eV in PBEsol. Its other charges were started only there, and on another site its levels may differ.", "Aligned by the mean electrostatic potential, HSE06's valence-band top lies 0.27 eV below r²SCAN's, and its conduction-band bottom 0.13 eV above r²SCAN's, whose gap is 0.21 eV with the supercell's settings. Unless it is said below, a deep level stays put while those edges move, so its depth changes by that edge's shift.", "The level (0/−1) is shallow: no deeper state of its hole was found by a search that began in PBEsol, and a hydrogen-like model with a calculated band mass of 0.22 free-electron masses binds it by under 0.01 eV.", "At a charge of −1, it has 5 Ru at 2.60 to 2.87 Å, 4 Si at 2.66 to 3.16 Å and 3 Al at 2.77 to 3.08 Å, where Al had 5 Ru at 2.53 to 2.87 Å, 4 Si at 2.67 to 3.21 Å and 3 Al at 2.74 to 3.04 Å.", "When neutral it costs about nothing, so it mixes freely with the host."]}, "run_times": {"this_property": ["Our DFT code, r²SCAN single point (16 atoms, 45 k-points): 10 s on 4 vCPUs (AMD EPYC).", "Our DFT code, HSE06 single point with band energies, 2 runs (16 atoms, 72 k-points): 4.1 min (bands at 5 k-points) and 4.9 min (bands at 7 k-points) on 16 vCPUs (AMD EPYC).", "Our DFT code, r²SCAN single point with band energies (16 atoms, 96 k-points, bands at 4 k-points): 7 s on 16 vCPUs (AMD EPYC).", "Our DFT code, r²SCAN DFPT permittivity and Born charges with their ground state (16 atoms, 45 k-points): 2.4 min on 16 vCPUs (AMD EPYC).", "Our DFT code, r²SCAN DFPT Γ-point phonons with their ground state (16 atoms, 45 k-points): 44 s on 16 vCPUs (AMD EPYC).", "pydefect, finite-size charge corrections, 8 runs: 2 to 3 s each on 4 vCPUs (AMD EPYC), summing to 21 s.", "Its runs, timed or not, include those on the perfect crystal, and any on an element, but not those behind its hull of competing phases."]}}